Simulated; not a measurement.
{"formula": "Ni6Cu5Ge", "space_group": "Immm", "property": "Bader charges", "method": {"name": "r²SCAN, with Bader's analysis of the density", "program": "our DFT code", "known_error": "In our tests on over 100 crystals, our DFT code's and VASP's mean charges of an element differed by 0.01 e in the median, and by about 0.3 e at most, in perchlorates, where our DFT code's match a calculation with all the electrons."}, "notes": ["A Bader charge is not an oxidation state: in a salt it's usually smaller, and in an alloy it also counts how the atoms share the space.", "Our own script averages the atoms' charges, and gives any maximum of the density on a bond between two like atoms of a non-metal or metalloid to those atoms.", "Electrons between the atoms, as in an electride, count as an atom's unless the density has a maximum there."], "values": {"mean_charges_e": {"Ni": -0.06, "Cu": 0.04, "Ge": 0.18}, "mean_basin_volumes_Å3": {"Ni": 11.0, "Cu": 10.8, "Ge": 12.4}}, "structure": {"cell": {"a": 3.674, "b": 6.599, "c": 10.924}, "sites": [["Ni", "4g", 0, 0.2623, 0], ["Ni", "8l", 0, 0.2438, 0.3348], ["Cu", "2b", 0, 0.5, 0.5], ["Cu", "4i", 0, 0, 0.1618], ["Cu", "4j", 0.5, 0, 0.3228], ["Ge", "2c", 0.5, 0.5, 0]], "relaxed_in": "r²SCAN", "starting_structure": "a calculated one from the Alexandria database"}, "ground_state": {"method": "r²SCAN", "program": "our DFT code", "energy_above_hull_meV_per_atom": 55, "magnetic_order": "none"}, "run_times": {"this_property": ["Our DFT code, r²SCAN single point with Bader charges (12 atoms, 675 k-points): 97 s on 16 vCPUs (AMD EPYC)."]}}